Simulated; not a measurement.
{"formula": "TbAsO4", "space_group": "I4_1/amd", "property": "Seebeck coefficient against doping and temperature", "of": {"carriers": "holes"}, "method": {"name": "Boltzmann equation at a constant relaxation time, on HSE06's bands without spin–orbit coupling, as our own script fitted them to its levels and r²SCAN's", "program": "Our DFT code and BoltzTraP2 26.3.1", "known_error": "In our only tests with gaps over 1 eV in r²SCAN, on three oxides and TiCoSb, whose gaps reach 2.2 eV, it fell short of all 14 measured coefficients, typically by a third. Those tests were with spin–orbit coupling."}, "notes": ["BoltzTraP2 interpolated the bands from 128 k-points that symmetry leaves distinct, and misses further points near the edges by about 2 meV.", "Each mass is that of one parabolic band with as many holes and the same conductivity or Seebeck coefficient.", "The values without an axis are for grains of all orientations side by side.", "While one sign of carrier conducts, the coefficient depends on how the relaxation time changes with energy, and not on its length. The second set of values has scattering in proportion to the density of states, which in doped crystals missed measurements by more, nearly always falling short, and sometimes had the wrong sign.", "Doping only moves the Fermi level in the static crystal's bands, which is crude at 10²¹ per cm³. Phonon drag and polarons are left out, and whether the crystal can be so doped or so heated isn't calculated.", "The remaining notes are on the crystal's structure and ground state.", "Tb is calculated as trivalent, with its 4f electrons held in the core, so their moment and levels are left out. Its PAW file is pslibrary's, regenerated with an added f projector that was set by agreement with VASP.", "Tb's filled 4f level can really lie above the anions' bands, and narrow the gap greatly.", "The gap in r²SCAN is usually too narrow, unless a real 4f level lies inside it."], "caution": "Some of these results are doubtful; see the notes after them.", "structure": {"origin_choice": 2, "cell": {"a": 7.093, "c": 6.308}, "sites": [["Tb", "4a", 0, 0.75, 0.125], ["As", "4b", 0, 0.25, 0.375], ["O", "16h", 0, 0.069, 0.2015]], "relaxed_in": "r²SCAN", "starting_structure": "a measured one from the Crystallography Open Database"}, "values": {"net_doping_per_cm3": [1e+18, 1e+19, 1e+20, 1e+21], "seebeck_coefficient_microvolt_per_K": {"300 K": [762, 564, 368, 183], "600 K": [842, 643, 445, 249], "900 K": [874, 676, 478, 280]}, "seebeck_coefficient_with_scattering_by_density_of_states_microvolt_per_K": {"300 K": [678, 480, 288, 134], "600 K": [791, 593, 396, 208], "900 K": [839, 641, 443, 248]}, "seebeck_coefficient_by_axis_microvolt_per_K": {"a": {"300 K": [753, 555, 359, 174], "600 K": [831, 633, 435, 239], "900 K": [866, 668, 469, 272]}, "c": {"300 K": [802, 604, 406, 215], "600 K": [874, 676, 477, 278], "900 K": [896, 698, 500, 300]}}, "conductivity_over_relaxation_time_1e18_per_ohm_m_s": {"300 K": [0.0098, 0.098, 0.98, 10], "600 K": [0.0095, 0.095, 0.95, 9.4], "900 K": [0.0086, 0.086, 0.86, 8.5]}, "conductivity_over_relaxation_time_by_axis_1e18_per_ohm_m_s": {"a": {"300 K": [0.012, 0.12, 1.2, 12], "600 K": [0.011, 0.11, 1.1, 10], "900 K": [0.0093, 0.093, 0.93, 9.1]}, "c": {"300 K": [0.0053, 0.053, 0.54, 6.2], "600 K": [0.0069, 0.069, 0.7, 7.3], "900 K": [0.0071, 0.071, 0.71, 7.2]}}, "fermi_level_below_the_valence_band_top_eV": {"300 K": [-0.15, -0.09, -0.03, 0.04], "600 K": [-0.37, -0.25, -0.13, 0.0], "900 K": [-0.61, -0.43, -0.25, -0.07]}, "conductivity_mass_in_electron_masses": {"300 K": [2.9, 2.9, 2.9, 2.8], "600 K": [3.0, 3.0, 3.0, 3.0], "900 K": [3.3, 3.3, 3.3, 3.3]}, "seebeck_mass_in_electron_masses": {"300 K": [8.0, 8.0, 8.1, 8.3], "600 K": [7.4, 7.4, 7.4, 7.3], "900 K": [6.4, 6.4, 6.4, 6.2]}, "highest_power_factor_over_relaxation_time_1e10_W_per_m_K2_s": {"300 K": 33, "600 K": 58, "900 K": 66}, "doping_at_that_power_factor_per_cm3": {"300 K": 1e+21, "600 K": 1e+21, "900 K": 1e+21}, "seebeck_coefficient_at_that_power_factor_microvolt_per_K": {"300 K": 183, "600 K": 249, "900 K": 280}, "gap_of_these_bands_eV": 6.08}, "ground_state": {"method": "r²SCAN", "program": "our DFT code", "energy_above_hull_meV_per_atom": 0, "magnetic_order_without_4f_moments": "none"}, "notes_on_the_results": {"notes": ["The bands are r²SCAN's, corrected by a fit to HSE06's own levels at 57 k-points. Near the edges the fit misses a point that is left out of it by about 4 meV, on average.", "The bands have a gap of 6.08 eV, against a gap of 4.84 eV in r²SCAN. The 4f electrons of Tb are held in the core. That leaves out their moments, which would scatter the carriers, and their levels, which may lie in the gap and trap them.", "Within 0.3 eV of their top, the valence bands have maxima at Γ (one valley) and at a point near k = (0, 0, 0.38) (2 valleys, 0.08 eV lower). Here k is in the reciprocal axes of the conventional cell. Valleys with a barrier of under 15 meV between them count as one.", "These bands leave out spin–orbit coupling, which our DFT code can't give with the PAW files that we made to hold 4f in the core. It would change the coefficient wherever it splits or moves a band's edge. In VASP's r²SCAN, the bands have a gap of 4.76 eV with it, and a gap of 4.77 eV without.", "The highest power factor is sought among the dopings of 10¹⁷ to 10²¹ per cm³ that give the coefficient the carriers' own sign, and leave the Fermi level within 0.5 eV of the gap. At 300, 600 and 900 K it is still rising at one of those limits.", "The remaining notes are on the crystal's structure and ground state.", "Learned potentials relaxed some other structures of this formula and put them higher, and DFT didn't calculate them, so one may still be lower."]}, "run_times": {"this_property": ["Our DFT code, r²SCAN single point with band energies, 5 runs (12 atoms, 4×4×4 k-mesh): from 12 s (bands at 16 k-points) to 19 s (bands at 96 k-points) on 4 vCPUs (Intel Xeon), summing to 73 s.", "Gaussian-process model of a hybrid's correction to the bands, 3 runs: 1 s each on 4 vCPUs (AMD EPYC), summing to 3 s.", "Our DFT code, HSE06 single point with band energies, 2 runs (12 atoms, 32 k-points, light settings): 2.1 min (bands at 20 k-points) and 3.7 min (bands at 28 k-points) on 16 vCPUs (Intel Xeon).", "BoltzTraP2, band interpolation and Boltzmann transport (12 atoms, 12 bands, 128 irreducible k-points): 4 s on 4 vCPUs (AMD EPYC).", "BoltzTraP2, band interpolation and search for valleys (12 atoms, 12 bands, 128 irreducible k-points): 2 s on 4 vCPUs (AMD EPYC).", "Together these used 98 vCPU-minutes."]}}